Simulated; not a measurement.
{"title": "Selective deposition: a molecule's loss from a full layer of aniline on bare cubic TaN(100), distorted, by NH₃ [ammonia]", "notation": "A star marks what is bound to the surface. Where an atom or a bond is called the face's, it may be the layer's.", "scope": "Only a few sorts of loss were searched, and “the by-product” is whatever leaves the layer. The co-reactant has to react within the layer. Any that splits elsewhere on the metal and diffuses in is left out. No other isomer of what leaves was searched.", "series": [{"series": "Selective deposition: a molecule's loss from a layer of aniline on each surface, by NH₃ [ammonia]", "what_changes": "the surface"}, {"series": "Selective deposition: a molecule's loss from a layer of each inhibitor on bare cubic TaN(100), distorted, by NH₃ [ammonia]", "what_changes": "the inhibitor"}, {"series": "Selective deposition: a molecule's loss from a layer of aniline on bare cubic TaN(100), distorted, by each co-reactant", "what_changes": "the co-reactant"}], "method": {"slab": "The slab was cut from the bulk crystal, with 3 atomic layers. The lowest is held at the bulk's places. The best arrangements from annealing with the learned potential PET-MAD-S were at most 0.01 eV lower in DFT. It carries a layer of C₆H₆N from aniline, held by C–Ta and N–Ta bonds (aniline → C₆H₆N* + ½ H₂), with 6 in the cell, or 3.9 per nm². Learned potentials proposed that packing, and it's full by our own criterion. For each sort of loss up to three molecules were tried, from the half that the potential finds better held (or the nearest pairs, for a disulfide), and the easiest is given. A weaker one may go sooner, and the last ones later. For this record DFT relaxed all but the 32 held atoms of the slab's 174 (Ta₄₈C₃₆H₃₆N₅₄), in a periodic cell of 12.41 by 12.41 Å at 90° (1.54 nm²) that is 25 Å high.", "dft": "Plane-wave PAW DFT, with a cutoff of 510 eV (around which the plane waves fade out), a 3×3 mesh of k-points centred on Γ, Gaussian smearing of 0.2 eV and a dipole correction. Each gas is one molecule in a box, at the same cutoff. Structures were converged on r²SCAN+rVV10's own forces, to 0.03 eV/Å unless a doubt says otherwise, by our optimiser, in which a learned potential only chooses the next point. Each energy is then a single point with a search for lower electronic states, magnetic ones included. The values in optB88-vdW, rev-vdW-DF2 and RPBE are such single points on r²SCAN+rVV10's structures, and not those methods' own minima or saddles. RPBE has no dispersion term, so can put a state that dispersion binds, as it does a large adsorbed molecule, far too high.", "search_for_poses": "The bound state is the lowest unreacted one that the searches for reactions met, so only places near the reacting sites were tried.", "search_for_reactions": "The sorts of reaction were chosen by rule, from the molecule's groups and the face's sites. Each was searched with the potential PET-MAD (PET-MAD-S 1.6, learned from r²SCAN without spin), with D3(BJ) added, from many docked starts at a few sites of each kind, by climbing from half-made bonds and by driving them. It would flatten this face, so its forces on the face's atoms were shifted to vanish at DFT's structure. DFT followed the likeliest paths of the likeliest sorts, going by their tops and by how firmly their products are held. A product is its own path's, and a lower one may lie at another site. A saddle has a negative curvature in DFT, and was followed down on both sides. No barrier was searched for between the gas, the bound state and a path's own start. A lower path, or another reaction altogether, may exist.", "warnings": "The optimiser's points go through the program's interface for dynamics, which can warn of a trajectory's energy whenever the search jumps to an unrelated structure. A real change of electronic state at a given structure shows against its single point, and is then listed as a doubt.", "states": "All of these are r²SCAN+rVV10's, unless a key names another method. An atom's number is its place in the cell, and a bonded neighbour is any atom within about 1.3 times the sum of the covalent radii, which at a saddle can be a mere contact. Energies count from the surface before the step, with any arriving gas far away. An imaginary wavenumber is from DFT's curvature along a direction that the optimiser's model gave, so its size is a lower limit. Atoms' moments are Hirshfeld's. Where a molecule has no bound empty level, its LUMO is a state of its box. A d band's centre is taken from 10 eV below the Fermi level to 5 eV above. The dipole is the whole cell's, and is positive where its positive end is on top. Lists of vibrations hold the other atoms still, and so can give a smaller imaginary one. Positions are those of the molecule and the atoms that hold it, with the vacuum along +z."}, "known_errors": ["This method's transition states missed our check against measurements: r²SCAN+rVV10 put 18 of 19, mostly of small molecules on silicon and metals, lower against the gas than experiments do, and was off by 0.38 eV on average (76% of their mean size, or 3.7 decades in a rate at 250 °C), and rev-vdW-DF2 by 0.30 eV (59%). A second check judged r²SCAN+rVV10's mean errors by pass marks that we fixed beforehand. Its measurements are mostly of small molecules, and its desorptions mostly of weakly bound ones, near 200 K. The 55 free-energy barriers to desorption from metals were 22% off, mostly too high, which passes, but is no better than guessing one value for all (rev-vdW-DF2 was 30% off, mostly too low, and misses). Without Au and Ag r²SCAN+rVV10's error is 32%, which would miss. The 31 on bare oxides and graphite were 18% off, which passes (rev-vdW-DF2 was 29% off, and misses). The 20 prefactors of desorption were 1.5 decades off, mostly too high, which only just passes, but is no better than guessing one value for all. The 16 free-energy barriers to a first reaction on metals were 26% off, mostly too low, which misses (rev-vdW-DF2 was 26% off, mostly too low, and misses). The 14 free-energy barriers to a layer's decomposition on metals were 51% off, mostly too high, which misses, and is no better than guessing one value for all (rev-vdW-DF2 was 50% off, and misses). The worst was four times too high, in a perfect layer that left its fragments no free site, and 3 more layers gave no value. The 10 chances that a precursor reacts at a collision were 4.2 decades off, too high in 8, which misses, and is no better than guessing one value for all (rev-vdW-DF2 was 4.0 decades off, too high in 8, and misses). About half of those references are our estimates from the dose that saturates a face, whereas the calculation is for its best site. The 12 chances that H₂ or CH₄ reacts at a collision with a metal were 1.6 decades off, too high in 12, which passes (rev-vdW-DF2 was 1.0 decades off, too high in 10, and passes). The 43 full layers' densities were 27% off, which misses. On metals the outcome was right for 42 of 43 molecules that react on heating, and 18 of 27 that leave whole, which misses. Another 5 of its slowest cases hadn't ended. No rate was checked for a precursor of Mo, Ru or Hf, on a native oxide, or for any precursor on a layer.", "Outside the rates, energies are electronic ones, extrapolated to no smearing, with no zero-point, thermal or entropy terms and no spin–orbit coupling. They hold for this slab and coverage, and the slab's size wasn't varied for this case.", "The layer is one small, perfect patch, and its neighbours' rearranging adds noise to every energy. A molecule beside a gap, a step or an earlier loss may go much sooner. One that has made further bonds to the face or to its neighbours, which this layer leaves out, may go much later.", "These are calculated steps on ideal slabs, and no forecast of whether or where a film grows, even where the methods agree. A rule that we built on such steps called 22 of 50 published cases of selective deposition rightly (44%), where always saying “no selectivity” gets 25.", "The TaN(100) slab isn't in its lowest form. The values here count from the slab as it was prepared, unless they say otherwise. We didn't test whether a state has taken a lower form.", "Our TaN(100) has only three planes, which may be too few. "], "doubts": ["Real cubic TaN has vacancies. This perfect, thin slab distorts, which lifts one top N in four and lowers the energy by about 0.17 eV for each top Ta. That pattern is this cell's, not a measured one, and an adsorbate can change it.", "Some of these results are doubtful; see the notes after them."], "binding": {"reference": "The binding counts from another form of the surface, 0.05 eV above the prepared one in r²SCAN+rVV10, which was met in this search, so that the surface's own rearrangement isn't taken for binding. “The surface alone” below is that form, whose levels and dipole can differ from the prepared one's.", "value": {"quantity": "adsorption energy, which is negative where it binds. With its sign turned it's the barrier to desorption, if none lies in the way of adsorption", "eV": {"r²SCAN+rVV10": -1.32, "optB88-vdW": -1.22, "rev-vdW-DF2": -1.2, "RPBE": -0.25}, "agreement": "The slab's 3 methods with dispersion agree on the sign, and span 0.12 eV, or 9% of r²SCAN+rVV10's value. RPBE, without dispersion, has the same sign as r²SCAN+rVV10."}, "held_by": "1 bond between its N and the face's Ta", "shortest_distances_Å": {"its N to the face's Ta": 2.23}, "states": {"the surface alone": {"bonded_neighbours_Å": {"Ta75": "N59 2.10, N86 2.17, N90 2.18, N87 2.21, N91 2.23"}, "bader_charges_e": {"Ta75": 1.93}, "moments_muB": {"cell": 0.36, "Ta75": -0.08}, "work_function_eV": 2.5, "d_band_centres_from_the_fermi_level_eV": {"Ta75": -0.23}, "cell's_moment_by_method_muB": {"r²SCAN+rVV10": 0.4, "rev-vdW-DF2": 0.4, "optB88-vdW": 0.4, "RPBE": 0.2}, "dipole_e_Å": 0.86}, "the free molecule": {"bonded_neighbours_Å": {"N175": "H177 1.01, H176 1.01, H178 1.01", "H177": "N175 1.01"}, "bader_charges_e": {"N175": -1.05, "H177": 0.35}, "homo_lumo_gap_eV": {"r²SCAN+rVV10": 6.23}}, "the bound molecule": {"bonded_neighbours_Å": {"Ta75": "N86 2.18, N90 2.19, N87 2.22, N175 2.23, N91 2.24, N59 2.25", "N175": "H176 1.02, H177 1.02, H178 1.02, Ta75 2.23", "H177": "N175 1.02"}, "bader_charges_e": {"Ta75": 2.03, "N175": -1.18, "H177": 0.42, "sum over the atoms from the gas": 0.06}, "moments_muB": {"cell": -0.91, "Ta75": 0.0, "N175": 0.0, "H177": 0.0}, "work_function_eV": 2.32, "dipole_e_Å": 0.94}}, "vibrations": {"method": "r²SCAN+rVV10, harmonic, with imaginary wavenumbers written as negative", "moving_atoms": "H4N", "zero_point_energy_less_the_reactants_eV": 0.16, "wavenumbers_per_cm": [3513, 3482, 3389, 3198, 1634, 1606, 1262, 1217, 855, 679, 644, 402, 343, 290, 194]}, "positions_Å": "N59 10.89 11.04 8.04; Ta75 10.82 10.77 10.28; N86 9.28 9.24 10.42; N87 9.34 12.42 10.36; N90 12.47 9.35 10.52; N91 12.30 12.44 10.53; N175 10.66 10.55 12.49; H176 9.97 11.16 12.90; H177 10.34 9.60 12.68; H178 11.55 10.65 12.97"}, "notes_on_the_binding": ["In optB88-vdW the atoms' moments differ much from r²SCAN+rVV10's in the surface alone.", "In rev-vdW-DF2 the atoms' moments differ much from r²SCAN+rVV10's in the surface alone and the bound molecule.", "RPBE's values are less sure, since the program warned of the surface alone (changed order, unconfirmed state)."], "reactions": [{"sort": "the group's replacement by the co-reactant", "equation": "C₆H₆N* + NH₃ → aniline + NH₂*", "reacting_bonds": {"where_the_path's_search_began": "at a Ta atom bonded to five N, for the second molecule that was tried", "bonds_to_form": ["H176–C103"], "bonds_to_break": ["N175–H176"], "pairs_that_the_search_drew_together": ["N175–Ta75"], "bonds_free_to_break_or_stay": ["N97–Ta72", "C103–Ta71"]}, "outcome": "One saddle was found on the path.", "doubts": ["Some of these results are doubtful; see the notes after them."], "reference": "Its energies count from another form of the surface, 0.05 eV above the prepared one in r²SCAN+rVV10.", "values": [{"quantity": "barrier, from the bound molecule to the highest saddle", "eV": {"r²SCAN+rVV10": 1.2, "optB88-vdW": 1.18, "rev-vdW-DF2": 1.15, "RPBE": 1.28}, "agreement": "The slab's 3 methods with dispersion span 0.05 eV, or 4% of r²SCAN+rVV10's value."}, {"quantity": "energy of the highest saddle, from the reactants apart", "eV": {"r²SCAN+rVV10": -0.12, "optB88-vdW": -0.04, "rev-vdW-DF2": -0.04, "RPBE": 1.03}, "agreement": "The slab's 3 methods with dispersion agree on the sign, and span 0.08 eV, or 67% of r²SCAN+rVV10's value. RPBE, without dispersion, has the opposite sign to r²SCAN+rVV10."}, {"quantity": "reaction energy with all the products on the surface, from the reactants apart", "eV": {"r²SCAN+rVV10": -0.44, "optB88-vdW": -0.39, "rev-vdW-DF2": -0.33, "RPBE": 0.54}, "agreement": "The slab's 3 methods with dispersion agree on the sign, and span 0.11 eV, or 25% of r²SCAN+rVV10's value. RPBE, without dispersion, has the opposite sign to r²SCAN+rVV10."}, {"quantity": "reaction energy with the by-product in the gas, from the reactants apart", "eV": {"r²SCAN+rVV10": 1.18, "optB88-vdW": 1.09, "rev-vdW-DF2": 0.96, "RPBE": -0.48}, "agreement": "The slab's 3 methods with dispersion agree on the sign, and span 0.22 eV, or 19% of r²SCAN+rVV10's value. RPBE, without dispersion, has the opposite sign to r²SCAN+rVV10."}, {"quantity": "desorption energy of the by-product, which includes the surface's relaxation afterwards, with no barrier searched for", "eV": {"r²SCAN+rVV10": 1.63, "optB88-vdW": 1.48, "rev-vdW-DF2": 1.29, "RPBE": -1.02}, "agreement": "The slab's 3 methods with dispersion agree on the sign, and span 0.34 eV, or 21% of r²SCAN+rVV10's value. RPBE, without dispersion, has the opposite sign to r²SCAN+rVV10."}], "notes": ["The path was built on another form of the surface, to which the potential relaxed it. In DFT that lies 0.05 eV above the prepared one, whose place it takes as the reference.", "optB88-vdW's values are less sure, since the program warned of the path's end and the surface after the step (unconfirmed state).", "In optB88-vdW the atoms' moments differ much from r²SCAN+rVV10's in the surface before the step, the saddle, the path's end and the surface after the step.", "rev-vdW-DF2's values are less sure, since the program warned of the path's end and the surface after the step (unconfirmed state).", "In rev-vdW-DF2 the atoms' moments differ much from r²SCAN+rVV10's in the surface before the step, the path's start, the saddle, the path's end and the surface after the step.", "RPBE's values are less sure, since the program warned of the surface before the step, the path's end and the surface after the step (changed order, unconfirmed state)."], "states": [{"state": "the path's start", "is": "a minimum", "energy_eV": -1.32, "lengths_Å": {"H176–C103": 2.32, "N175–H176": 1.02, "N175–Ta75": 2.23, "N97–Ta72": 2.26, "C103–Ta71": 2.24}, "bonded_neighbours_Å": {"Ta71": "N82 2.14, N83 2.21, N87 2.25, N86 2.31, N55 2.31, C103 2.24", "Ta72": "N84 2.14, N83 2.17, N87 2.17, N56 2.22, N88 2.25, N97 2.26", "Ta75": "N86 2.18, N90 2.19, N87 2.22, N175 2.23, N91 2.24, N59 2.25", "N97": "H104 1.02, H105 1.03, C98 1.47, Ta72 2.26", "C103": "C98 1.41, C102 1.41, Ta71 2.24", "N175": "H176 1.02, H177 1.02, H178 1.02, Ta75 2.23", "H176": "N175 1.02"}, "bader_charges_e": {"Ta71": 1.99, "Ta72": 2.07, "Ta75": 2.03, "N97": -1.16, "C103": -0.34, "N175": -1.18, "H176": 0.41, "sum over the atoms from the gas": 0.06}, "moments_muB": {"cell": -0.91, "Ta71": 0.0, "Ta72": 0.0, "Ta75": 0.0, "N97": 0.0, "C103": 0.0, "N175": 0.0, "H176": 0.0}, "work_function_eV": 2.32, "dipole_e_Å": 0.94}, {"state": "the saddle", "is": "a saddle", "energy_eV": -0.12, "lengths_Å": {"H176–C103": 1.26, "N175–H176": 1.5, "N175–Ta75": 2.09, "N97–Ta72": 2.27, "C103–Ta71": 2.53}, "angles_deg": {"N175–H176–C103": 161, "Ta71–C103–H176": 77}, "imaginary_wavenumber_per_cm": 856, "bonded_neighbours_Å": {"Ta71": "N82 2.13, N55 2.21, N83 2.21, N87 2.25, N86 2.29, C103 2.53", "Ta72": "N84 2.12, N87 2.17, N83 2.17, N56 2.21, N97 2.27, N88 2.27", "Ta75": "N175 2.09, N86 2.19, N90 2.21, N87 2.22, N91 2.23, N59 2.29", "N97": "H104 1.02, H105 1.03, C98 1.45, Ta72 2.27", "C103": "H176 1.26, C98 1.41, C102 1.41, Ta71 2.53", "N175": "H178 1.01, H177 1.01, Ta75 2.09", "H176": "C103 1.26"}, "bader_charges_e": {"Ta71": 1.95, "Ta72": 2.05, "Ta75": 2.12, "N97": -1.18, "C103": -0.34, "N175": -1.24, "H176": 0.33}, "moments_muB": {"cell": -1.12, "Ta71": -0.02, "Ta72": 0.0, "Ta75": 0.0, "N97": 0.0, "C103": 0.0, "N175": 0.0, "H176": 0.0}, "work_function_eV": 2.37, "dipole_e_Å": 0.91}, {"state": "the path's end", "is": "a minimum", "energy_eV": -0.44, "lengths_Å": {"H176–C103": 1.09, "N175–H176": 2.16, "N175–Ta75": 2.0, "N97–Ta72": 2.3, "C103–Ta71": 3.13}, "bonded_neighbours_Å": {"Ta71": "N55 2.10, N82 2.12, N83 2.20, N87 2.24, N86 2.28", "Ta72": "N84 2.11, N83 2.17, N87 2.19, N56 2.20, N88 2.26, N97 2.30", "Ta75": "N175 2.00, N86 2.18, N90 2.19, N91 2.21, N87 2.24, N59 2.35", "N97": "H104 1.02, H105 1.03, C98 1.43, Ta72 2.30", "C103": "H176 1.09, C98 1.39, C102 1.39", "N175": "H177 1.01, H178 1.01, Ta75 2.00", "H176": "C103 1.09"}, "bader_charges_e": {"Ta71": 1.91, "Ta72": 2.06, "Ta75": 2.24, "N97": -1.19, "C103": -0.09, "N175": -1.27, "H176": 0.09}, "moments_muB": {"cell": -0.05, "Ta71": 0.06, "Ta72": 0.0, "Ta75": 0.0, "N97": 0.0, "C103": 0.0, "N175": 0.0, "H176": 0.0}, "work_function_eV": 2.39, "dipole_e_Å": 0.95}, {"state": "the surface after the step", "is": "a minimum", "lengths_Å": {"N175–Ta75": 1.98}, "bonded_neighbours_Å": {"Ta71": "N55 2.08, N82 2.11, N83 2.19, N87 2.20, N86 2.29", "Ta72": "N56 2.10, N84 2.11, N83 2.14, N87 2.18, N88 2.25", "Ta75": "N175 1.98, N91 2.16, N90 2.18, N86 2.20, N87 2.28, N59 2.37", "N175": "H177 1.01, H178 1.01, Ta75 1.98"}, "bader_charges_e": {"Ta71": 1.92, "Ta72": 1.95, "Ta75": 2.31, "N175": -1.26}, "moments_muB": {"cell": 0.18, "Ta71": 0.09, "Ta72": 0.01, "Ta75": 0.01, "N175": 0.0}, "work_function_eV": 2.66, "dipole_e_Å": 0.73}, {"state": "the leaving gas", "is": "a molecule of C₆H₇N", "lengths_Å": {"H176–C103": 1.08}, "bonded_neighbours_Å": {"N97": "H104 1.01, H105 1.01, C98 1.39", "C103": "H176 1.08, C102 1.39, C98 1.40", "H176": "C103 1.08"}, "bader_charges_e": {"N97": -1.15, "C103": -0.02, "H176": 0.0}, "homo_lumo_gap_eV": {"r²SCAN+rVV10": 4.29}}], "vibrations_at_its_top": {"method": "r²SCAN+rVV10, harmonic, with imaginary wavenumbers written as negative", "moving_atoms": "C6H10N2", "zero_point_energy_less_the_reactants_eV": 0.0, "wavenumbers_per_cm": [3543, 3468, 3412, 3244, 3201, 3177, 3164, 3153, 3147, 1621, 1603, 1588, 1568, 1516, 1478, 1446, 1384, 1357, 1260, 1256, 1211, 1198, 1179, 1127, 1104, 1074, 1038, 992, 955, 873, 847, 834, 784, 757, 748, 705, 657, 627, 604, 558, 552, 526, 469, 451, 384, 318, 298, 229, 192, 154, 146, 107, 88, -854]}, "positions_Å": {"the saddle": "N55 7.72 10.67 8.11; N56 7.77 14.13 8.06; N59 10.89 11.05 8.04; Ta71 7.69 10.89 10.31; Ta72 7.68 13.86 10.24; Ta75 10.81 10.79 10.31; N82 6.29 9.31 10.61; N83 6.10 12.41 10.53; N84 6.28 15.43 10.47; N86 9.27 9.24 10.40; N87 9.32 12.44 10.33; N88 9.26 15.50 10.36; N90 12.47 9.35 10.47; N91 12.27 12.46 10.54; N97 7.73 13.71 12.51; C98 7.42 12.50 13.23; C99 6.65 12.64 14.39; C100 6.38 11.53 15.18; C101 6.85 10.27 14.80; C102 7.56 10.15 13.63; C103 7.89 11.25 12.80; H104 7.16 14.47 12.88; H105 8.71 13.96 12.72; H106 6.29 13.62 14.68; H107 5.79 11.65 16.09; H108 6.62 9.40 15.40; H109 7.93 9.17 13.34; N175 10.49 10.60 12.37; H176 9.08 11.09 12.43; H177 10.34 9.64 12.65; H178 11.21 10.95 12.99", "the surface after the step": "N55 7.77 10.67 8.16; N56 7.78 14.15 8.08; N59 10.87 11.03 8.12; Ta71 7.69 10.89 10.22; Ta72 7.68 13.89 10.17; Ta75 10.89 10.81 10.48; N82 6.33 9.33 10.63; N83 6.19 12.43 10.64; N84 6.28 15.43 10.48; N86 9.31 9.29 10.41; N87 9.28 12.41 10.36; N88 9.24 15.51 10.33; N90 12.50 9.34 10.40; N91 12.28 12.45 10.59; N175 10.80 10.70 12.45; H177 10.36 9.93 12.94; H178 11.45 11.17 13.05"}, "notes_on_the_results": {"doubts": ["The program warned of the electronic state or energy of the path's start (unconfirmed state).", "The program warned of the electronic state or energy of the saddle (unconfirmed state).", "The single point of the path's end has a force of 0.15 eV/Å, where the run that made its structure had 0.02."]}}], "rates": {"about": "Rates are by transition-state theory, from each named method's energies on r²SCAN+rVV10's structures, with a value for each temperature. The spread is the range of the methods' logarithms. rev-vdW-DF2 and optB88-vdW are close kin, so their agreement shows little. Gases are ideal, with their translation, rigid rotation, symmetry number and spin. Calculated vibrations are r²SCAN+rVV10's harmonic ones, of the whole molecule and of the surface's light atoms that it engages. A small imaginary one counts as real, and any under 50 cm⁻¹ is raised to that. Every site is taken to cover 0.2 nm², to match the calculated one, to ignore its neighbours and to trap each molecule that strikes it while it's empty. Desorption follows from that by detailed balance. “At once” marks a constant over kT/h, about 10¹³ s⁻¹, where this theory fails and no spread is given. A reaction's rate is how fast an unreacted site is converted for good, if that were its only reaction. A layer's group that leaves as a molecule counts as lost only once it's in the gas. The rate includes the wait for a molecule, so it can't exceed the collisions, and methods that all reach that limit may still differ on the barrier. Tunnelling, other conformers and a weakly bound molecule's free gliding are left out, so the spread isn't the whole error. These are single steps on an ideal face, and not rates of growth.", "celsius": [150, 250, 350, 450], "gas_pressure_Pa": 10, "log10_collisions_with_a_site_per_second": [4.8, 4.7, 4.7, 4.7], "the_whole_molecule": {"vibrations": "calculated", "entropy_of_adsorption_J_per_mol_K_at_250_C_and_1_bar": -162, "desorption": {"log10_prefactor_per_second_at_250_C": 17.0, "arrhenius_activation_energy_eV_at_250_C": {"r²SCAN+rVV10": 1.17, "rev-vdW-DF2": 1.05, "optB88-vdW": 1.07}, "log10_rate_constant_per_second": {"r²SCAN+rVV10": [3.0, 5.7, 7.5, 8.8], "rev-vdW-DF2": [4.5, 6.9, 8.5, 9.6], "optB88-vdW": [4.2, 6.7, 8.3, 9.5], "spread": [1.5, 1.2, 1.0, 0.8]}}, "log10_share_of_sites_taken_if_it_did_not_react": {"r²SCAN+rVV10": [0.0, -1.0, -2.8, -4.1], "rev-vdW-DF2": [-0.2, -2.1, -3.8, -5.0], "optB88-vdW": [-0.1, -1.9, -3.6, -4.8], "spread": [0.2, 1.1, 1.0, 0.9]}}, "reactions": [{"equation": "C₆H₆N* + NH₃ → aniline + NH₂*", "vibrations": "calculated", "over_its_transition_state_from_the_bound_molecule": {"log10_prefactor_per_second_at_250_C": 12.8, "arrhenius_activation_energy_eV_at_250_C": {"r²SCAN+rVV10": 1.06, "rev-vdW-DF2": 1.01, "optB88-vdW": 1.04}, "log10_rate_constant_per_second": {"r²SCAN+rVV10": [0.2, 2.6, 4.2, 5.4], "rev-vdW-DF2": [0.7, 3.0, 4.6, 5.7], "optB88-vdW": [0.4, 2.8, 4.4, 5.6], "spread": [0.5, 0.4, 0.4, 0.3]}}, "log10_reverse_rate_constant_per_second": {"r²SCAN+rVV10": [9.8, 10.3, 10.7, 10.9], "rev-vdW-DF2": [10.2, 10.6, 10.9, 11.1], "optB88-vdW": [9.4, 10.0, 10.4, 10.7], "spread": [0.8, 0.6, 0.5, 0.4]}, "desorption_of_its_by_product": {"log10_prefactor_per_second_at_250_C": 19.1, "arrhenius_activation_energy_eV_at_250_C": {"r²SCAN+rVV10": 1.51, "rev-vdW-DF2": 1.17, "optB88-vdW": 1.36}, "log10_rate_constant_per_second": {"r²SCAN+rVV10": [1.1, 4.6, 6.9, 8.5], "rev-vdW-DF2": [5.1, 7.8, 9.6, 10.9], "optB88-vdW": [2.9, 6.0, 8.1, 9.6], "spread": [4.0, 3.2, 2.7, 2.4]}}, "log10_chance_that_a_colliding_molecule_reacts_before_it_leaves": {"r²SCAN+rVV10": [-11.5, -8.8, -7.0, -5.7], "rev-vdW-DF2": [-8.9, -6.7, -5.2, -4.3], "optB88-vdW": [-10.4, -7.9, -6.2, -5.1], "spread": [2.6, 2.1, 1.8, 1.4]}, "log10_rate_per_site_per_second": {"r²SCAN+rVV10": [-8.5, -4.1, -2.3, -1.0], "rev-vdW-DF2": [-4.6, -2.0, -0.5, 0.3], "optB88-vdW": [-6.2, -3.2, -1.5, -0.4], "spread": [3.9, 2.1, 1.8, 1.3]}}]}, "notes_on_the_results": {"doubts": ["The program warned of the electronic state or energy of the bound molecule (unconfirmed state)."]}, "run_times": ["r²SCAN+rVV10 relaxation, with the learned potential PET-MAD choosing the steps, 5 runs (164 to 178 atoms): 2,078 to 5,900 s each on 32 vCPUs (AMD EPYC, Intel Xeon).", "r²SCAN+rVV10 single point, with a search for lower electronic states, 8 runs (164 to 178 atoms): 1,609 to 7,109 s each on 32 vCPUs (AMD EPYC, Intel Xeon).", "r²SCAN+rVV10 relaxation of a molecule in the DFT code, with the learned potential PET-MAD choosing the steps, 2 runs (4 to 14 atoms): 13 to 29 s each on 8 vCPUs (AMD EPYC).", "r²SCAN+rVV10 single point of a molecule in the DFT code, with a search for lower electronic states, 2 runs (4 to 14 atoms): 14 to 41 s each on 8 vCPUs (AMD EPYC).", "search for the step's paths with the learned potential PET-MAD and D3(BJ) (178 atoms): 5,507 s on 32 vCPUs (AMD EPYC).", "r²SCAN+rVV10 search for saddles and their ends in the DFT code, with the learned potential PET-MAD choosing the steps (178 atoms): 54,859 s on 32 vCPUs (Intel Xeon).", "anneals by molecular dynamics, and relaxations with a learned potential, and not DFT (164 atoms): 47 s on one shared H100.", "rev-vdW-DF2 single point of a molecule in the DFT code, with a search for lower electronic states, 2 runs (4 to 14 atoms): 10 to 39 s each on 8 vCPUs (AMD EPYC, Intel Xeon).", "optB88-vdW single point of a molecule in the DFT code, with a search for lower electronic states, 2 runs (4 to 14 atoms): 10 to 40 s each on 8 vCPUs (AMD EPYC, Intel Xeon).", "RPBE single point of a molecule in the DFT code, with a search for lower electronic states, 2 runs (4 to 14 atoms): 6 to 25 s each on 8 vCPUs (AMD EPYC, Intel Xeon).", "rev-vdW-DF2 single point, with a search for lower electronic states (174 atoms): 1,556 s on 32 vCPUs (AMD EPYC).", "optB88-vdW single point, with a search for lower electronic states (174 atoms): 2,670 s on 32 vCPUs (AMD EPYC).", "RPBE single point, with a search for lower electronic states (174 atoms): 1,824 s on 32 vCPUs (Intel Xeon).", "rev-vdW-DF2 single points on 4 structures in the DFT code, with a search for lower electronic states (178 atoms): 10,422 s on 32 vCPUs (Intel Xeon).", "optB88-vdW single points on 4 structures in the DFT code, with a search for lower electronic states (178 atoms): 6,707 s on 32 vCPUs (AMD EPYC).", "RPBE single points on 4 structures in the DFT code, with a search for lower electronic states (178 atoms): 5,627 s on 32 vCPUs (AMD EPYC).", "r²SCAN+rVV10 force constants by finite differences in the DFT code, 8 runs (164 to 178 atoms): 5,109 to 22,577 s each on 32 vCPUs (AMD EPYC, Intel Xeon).", "r²SCAN+rVV10 force constants by finite differences in the DFT code, 2 runs (4 to 14 atoms): 52 to 588 s each on 8 vCPUs (AMD EPYC, Intel Xeon)."]}